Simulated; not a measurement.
{"fragment": "CH2CNC", "formula": "C3H2N", "face": "CoSi(100)", "about": "Part of a network of reactions for the thermal atomic layer deposition of CoSi on itself. The slab was cut from the crystal at rev-vdW-DF2's lattice (a = 4.419 Å), and is 7.5 Å thick, with its lowest 50% of atoms held and Co and Si outermost. In rev-vdW-DF2 it had the lowest surface energy, by only 1 to 3%, of 29 endings of 6 low-index faces that aren't polar, each in its smallest cell, at chemical potentials midway between those of the film's equilibria with its two neighbouring solids. In rev-vdW-DF2's tests of this slab with Cl, CO and an adatom, a finer k-mesh than the energies' moved an energy of adsorption by up to 0.008 eV (0.5%), a wider cell (where the site was the same) by 0.005 eV (0.3%), and more held layers by 0.01 eV (0.7%), where the percentages are of those energies' mean size. The clean slab has no moment in rev-vdW-DF2, but r²SCAN+rVV10 has a magnetic state that is 20 meV an atom lower, which isn't used.", "method": "Plane-wave PAW DFT. rev-vdW-DF2 made the structures and vibrations, from starts that learned potentials proposed, and r²SCAN+rVV10, optB88-vdW and RPBE are single points on those structures. optB88-vdW is close kin to rev-vdW-DF2, so their agreement shows little, and RPBE has no dispersion, so it binds large fragments too weakly. A star marks what is adsorbed. Each fragment is alone in its cell on a clean face, where a film that grows is crowded and rough. Energies are electronic, with no zero-point energy unless they say so. The slab is Co48Si48, with its lowest 48 atoms held, in a cell of 1.17 nm² by 22.5 Å, with a dipole correction. Its k-mesh is 2×2 shifted for structures and 3×3 for energies, which are extrapolated from a Gaussian smearing of 0.2 eV. Each energy had a search for lower electronic states. rev-vdW-DF2's also tested for a magnet, and the other methods have spin only where it found one. Free molecules and solids were relaxed in rev-vdW-DF2 too, in cells and meshes of their own, and each method has one cutoff for them and the slab. Atoms count as bonded within 1.22 times the sum of their covalent radii plus 0.1 Å, and hollows of different stacking aren't told apart. Wavenumbers are with the slab held still, so by the reduced mass the stretch of a bond to one of its atoms is too low, by up to about half where that atom is much the lighter.", "search": "The learned potential PET-MAD relaxed 112 starts, which were made by docking it at random sites. It then tried 64 changes to the lowest. Another learned potential relaxed 144 more starts. DFT relaxed 2 of the proposed structures.", "known_errors": ["Against 9 binding energies of H, O and small molecules on Ru, Rh and Ir, derived from measurements, the mean absolute error was 0.33 eV (29% of the mean size) in rev-vdW-DF2, 0.49 (43%) in r²SCAN+rVV10, 0.33 (29%) in optB88-vdW and 0.29 (25%) in RPBE. In rev-vdW-DF2, all of them were too strong. RPBE's error is mostly that of NH₃ and two alkanes, which it binds too weakly or not at all. In rev-vdW-DF2, 7 differences between them of over 0.2 eV (0.61 on average) were 25% off, and 100% had the right sign. So rev-vdW-DF2 missed our pass mark (0.2 eV and 25%, with differences under 50% off and 85% right in sign). Trends between faces are barely tested. No measured case had a halogen, a precursor or a large ligand, or was on Mo or a compound.", "A random 75 early fragments were searched again, about three times as hard and from another seed. In rev-vdW-DF2 that found a state over 0.1 eV lower (3% of a mean formation energy) in 6 of them, by at most 0.8 eV. The larger ones among them had had about 50 to 65 starts on PET-MAD, where later ones have 112."], "formation_energy_eV": {"reaction": "3 CH4(g) + NH3(g) → CH2CNC* + 6.5 H2(g)", "rev-vdW-DF2": 4.24, "r²SCAN+rVV10": 4.72, "optB88-vdW": 4.19, "RPBE": 5.46, "range": "1.27 eV, 27% of their mean size (0.53 eV without RPBE)", "signs": "agree"}, "in_rev-vdW-DF2": {"bonded": "C to 1 Co (×2); C to 1 Co and 1 Si", "bonds_to_the_slab_Å": {"C1–Co(s)": [1.79], "C3–Si(s)": [1.92], "C3–Co(s)": [2.13], "C4–Co(s)": [2.13]}, "own_bonds_Å": {"C1–N2": 1.21, "N2–C3": 1.41, "C3–C4": 1.4, "C4–H5": 1.09, "C4–H6": 1.09}, "bader_charge_e": -1.07, "bader_charges_e": {"C1": 0.59, "N2": -1.33, "C3": -0.31, "C4": -0.11, "H5": 0.04, "H6": 0.05}, "work_function_eV": {"clean": 4.79, "with_it": 4.88}, "d_band_centre_of_the_bonded_atoms_when_clean_eV": -1.05, "largest_move_of_a_slab_atom_Å": 0.17, "wavenumbers_cm-1": "159 206 234 319 376 392 436 476 574 708 860 876 1079 1289 1438 1798 3028 3114", "structure_Å": "C1 0.00 0.00 1.46; N2 0.92 0.55 2.03; C3 2.12 1.15 1.60; C4 2.51 2.40 2.09; H5 3.56 2.68 2.08; H6 1.88 2.90 2.84; Co(s) -0.96 -0.54 0.04; Si(s) 3.08 0.39 0.12; Co(s) 1.99 2.59 0.04"}, "run_times": ["a search for a fragment's poses with the learned potential PET-MAD (102 atoms): 833 s on 16 vCPUs (Intel Xeon).", "relaxations with a learned potential, and not DFT (102 atoms): 18 s on one shared H100.", "rev-vdW-DF2 relaxation of a slab, 3 runs (96 to 102 atoms): 26 to 182 s each on 16 vCPUs (AMD EPYC, Intel Xeon).", "rev-vdW-DF2 single point on a slab, with a search for lower electronic states, 3 runs (96 to 102 atoms): 20 to 334 s each on 16 vCPUs (AMD EPYC).", "r²SCAN+rVV10 single point on a slab, with a search for lower electronic states, 2 runs (96 to 102 atoms): 132 to 140 s each on 16 vCPUs (AMD EPYC).", "optB88-vdW single point on a slab, with a search for lower electronic states, 2 runs (96 to 102 atoms): 38 to 170 s each on 16 vCPUs (AMD EPYC, Intel Xeon).", "RPBE single point on a slab, with a search for lower electronic states, 2 runs (96 to 102 atoms): 33 to 88 s each on 16 vCPUs (AMD EPYC, Intel Xeon).", "rev-vdW-DF2 force constants of an adsorbate by finite differences in the DFT code (102 atoms): 1,565 s on 16 vCPUs (Intel Xeon)."]}